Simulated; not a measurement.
{"formula": "Zr5Sn3Se", "space_group": "P6_3/mcm", "property": "shifts of the vibrations at Γ with pressure", "method": {"name": "harmonic modes at Γ, from force constants by perturbation theory in r²SCAN, in cells with 2% less and more volume, with the shape and atoms relaxed", "program": "The DFT code, with our own scripts for the modes and their slopes", "known_error": "In our only test on a metal, Sb, the slope was nearly twice the measured one, while in 14 insulators without moments, half of 62 measured slopes, all under 10 cm⁻¹ per GPa, were met within 0.4."}, "notes": ["A Grüneisen parameter is −d ln ν/d ln V, and a slope is that times the frequency over the bulk modulus, both at zero pressure and 0 K.", "In our tests, two codes' Grüneisen parameters differed by up to 0.15 for lines above 170 cm⁻¹, and mostly by up to 0.4 for those from 90 to 150, and none under 90 was compared. For a line near 90 cm⁻¹ that pressure softens fast, they were −5.9 and −4.4.", "In our tests on 20 non-magnetic metals in r²SCAN, 1.5 times the k-points along each axis changed the highest line's Grüneisen parameter by 3% or less in 18, and by 10 and 14% in the other two.", "The k-points can move a metal's low modes far: in our tests a denser mesh raised one by half in one metal, and made a large imaginary one real in another.", "The values leave out spin–orbit coupling."], "caution": "Some of these results are doubtful; see the notes after them.", "values": {"highest_mode_slope_cm-1_per_GPa": 3.7, "highest_mode_gruneisen_parameter": 1.55, "least_gruneisen_parameter_of_modes_from_50_cm-1": 1.1, "modes": [{"frequency_cm-1": 70, "symmetry": "E2u", "allowed_in": "neither Raman nor infrared", "gruneisen_parameter": 1.2, "slope_cm-1_per_GPa": 0.8, "kinetic_energy_and_motion": "Zr 50%, Se 27%, Sn 23%"}, {"frequency_cm-1": 85, "symmetry": "E1g", "allowed_in": "Raman", "gruneisen_parameter": 1.1, "slope_cm-1_per_GPa": 0.8, "kinetic_energy_and_motion": "Sn 71%, Zr 29%"}, {"frequency_cm-1": 94, "symmetry": "E1u", "allowed_in": "infrared", "gruneisen_parameter": 1.6, "slope_cm-1_per_GPa": 1.3, "kinetic_energy_and_motion": "Zr 45%, Sn 35%, Se 20%"}, {"frequency_cm-1": 98, "symmetry": "E2g", "allowed_in": "Raman", "gruneisen_parameter": 1.7, "slope_cm-1_per_GPa": 1.4, "kinetic_energy_and_motion": "Sn 53%, Zr 47%"}, {"frequency_cm-1": 106, "symmetry": "A2u", "allowed_in": "infrared", "gruneisen_parameter": 2.5, "slope_cm-1_per_GPa": 2.2, "kinetic_energy_and_motion": "Zr 38%, Sn 32%, Se 29%"}, {"frequency_cm-1": 108, "symmetry": "A2g", "allowed_in": "neither Raman nor infrared", "gruneisen_parameter": 1.4, "slope_cm-1_per_GPa": 1.3, "kinetic_energy_and_motion": "Sn 56%, Zr 44%"}, {"frequency_cm-1": 109, "symmetry": "B2g", "allowed_in": "neither Raman nor infrared", "gruneisen_parameter": 1.2, "slope_cm-1_per_GPa": 1.1, "kinetic_energy_and_motion": "Sn 58%, Zr 42%"}, {"frequency_cm-1": 110, "symmetry": "E2u", "allowed_in": "neither Raman nor infrared", "gruneisen_parameter": 2.0, "slope_cm-1_per_GPa": 1.9, "kinetic_energy_and_motion": "Sn 67%, Se 24%"}, {"frequency_cm-1": 111, "symmetry": "B1u", "allowed_in": "neither Raman nor infrared", "gruneisen_parameter": 1.2, "slope_cm-1_per_GPa": 1.2, "kinetic_energy_and_motion": "Sn 56%, Zr 40%"}, {"frequency_cm-1": 118, "symmetry": "B2u", "allowed_in": "neither Raman nor infrared", "gruneisen_parameter": 1.6, "slope_cm-1_per_GPa": 1.7, "kinetic_energy_and_motion": "Zr 62%, Sn 38%"}, {"frequency_cm-1": 133, "symmetry": "A1g", "allowed_in": "Raman", "gruneisen_parameter": 1.3, "slope_cm-1_per_GPa": 1.4, "kinetic_energy_and_motion": "Sn 74%, Zr 26%"}, {"frequency_cm-1": 135, "symmetry": "E2g", "allowed_in": "Raman", "gruneisen_parameter": 1.5, "slope_cm-1_per_GPa": 1.8, "kinetic_energy_and_motion": "Sn 58%, Zr 42%"}, {"frequency_cm-1": 136, "symmetry": "B1g", "allowed_in": "neither Raman nor infrared", "gruneisen_parameter": 1.7, "slope_cm-1_per_GPa": 2.0, "kinetic_energy_and_motion": "Zr 100%"}, {"frequency_cm-1": 138, "symmetry": "E1g", "allowed_in": "Raman", "gruneisen_parameter": 2.2, "slope_cm-1_per_GPa": 2.7, "kinetic_energy_and_motion": "Zr 91%"}, {"frequency_cm-1": 143, "symmetry": "E1u", "allowed_in": "infrared", "gruneisen_parameter": 1.5, "slope_cm-1_per_GPa": 1.9, "kinetic_energy_and_motion": "Zr 66%, Sn 22%"}, {"frequency_cm-1": 148, "symmetry": "B2g", "allowed_in": "neither Raman nor infrared", "gruneisen_parameter": 2.6, "slope_cm-1_per_GPa": 3.4, "kinetic_energy_and_motion": "Zr 58%, Sn 42%"}, {"frequency_cm-1": 148, "symmetry": "A2u", "allowed_in": "infrared", "gruneisen_parameter": 1.8, "slope_cm-1_per_GPa": 2.2, "kinetic_energy_and_motion": "Zr 74%, Sn 26%"}, {"frequency_cm-1": 164, "symmetry": "E2g", "allowed_in": "Raman", "gruneisen_parameter": 1.9, "slope_cm-1_per_GPa": 2.6, "kinetic_energy_and_motion": "Zr 92%"}, {"frequency_cm-1": 173, "symmetry": "E2u", "allowed_in": "neither Raman nor infrared", "gruneisen_parameter": 1.86, "slope_cm-1_per_GPa": 2.8, "kinetic_energy_and_motion": "Zr 89%"}, {"frequency_cm-1": 174, "symmetry": "B2u", "allowed_in": "neither Raman nor infrared", "gruneisen_parameter": 1.98, "slope_cm-1_per_GPa": 3.0, "kinetic_energy_and_motion": "Sn 62%, Zr 38%"}, {"frequency_cm-1": 177, "symmetry": "A2g", "allowed_in": "neither Raman nor infrared", "gruneisen_parameter": 1.8, "slope_cm-1_per_GPa": 2.8, "kinetic_energy_and_motion": "Zr 69%, Sn 31%"}, {"frequency_cm-1": 178, "symmetry": "A2u", "allowed_in": "infrared", "gruneisen_parameter": 1.77, "slope_cm-1_per_GPa": 2.7, "kinetic_energy_and_motion": "Se 62%, Zr 36%; stretches Zr–Se"}, {"frequency_cm-1": 180, "symmetry": "E2g", "allowed_in": "Raman", "gruneisen_parameter": 1.82, "slope_cm-1_per_GPa": 2.8, "kinetic_energy_and_motion": "Zr 58%, Sn 42%"}, {"frequency_cm-1": 184, "symmetry": "B1u", "allowed_in": "neither Raman nor infrared", "gruneisen_parameter": 1.46, "slope_cm-1_per_GPa": 2.3, "kinetic_energy_and_motion": "Zr 43%, Sn 38%, Se 19%"}, {"frequency_cm-1": 186, "symmetry": "E2u", "allowed_in": "neither Raman nor infrared", "gruneisen_parameter": 2.06, "slope_cm-1_per_GPa": 3.3, "kinetic_energy_and_motion": "Zr 51%, Se 47%; stretches Zr–Se"}, {"frequency_cm-1": 187, "symmetry": "E1u", "allowed_in": "infrared", "gruneisen_parameter": 1.68, "slope_cm-1_per_GPa": 2.7, "kinetic_energy_and_motion": "Sn 52%, Zr 32%, Se 16%"}, {"frequency_cm-1": 194, "symmetry": "E1g", "allowed_in": "Raman", "gruneisen_parameter": 1.66, "slope_cm-1_per_GPa": 2.8, "kinetic_energy_and_motion": "Zr 79%, Sn 21%"}, {"frequency_cm-1": 199, "symmetry": "E1u", "allowed_in": "infrared", "gruneisen_parameter": 1.72, "slope_cm-1_per_GPa": 3.0, "kinetic_energy_and_motion": "Zr 54%, Sn 46%"}, {"frequency_cm-1": 204, "symmetry": "E2g", "allowed_in": "Raman", "gruneisen_parameter": 1.71, "slope_cm-1_per_GPa": 3.0, "kinetic_energy_and_motion": "Zr 61%, Sn 39%"}, {"frequency_cm-1": 217, "symmetry": "A1g", "allowed_in": "Raman", "gruneisen_parameter": 1.61, "slope_cm-1_per_GPa": 3.0, "kinetic_energy_and_motion": "Zr 74%, Sn 26%"}, {"frequency_cm-1": 224, "symmetry": "E1u", "allowed_in": "infrared", "gruneisen_parameter": 1.91, "slope_cm-1_per_GPa": 3.7, "kinetic_energy_and_motion": "Zr 52%, Se 43%; stretches Zr–Se"}, {"frequency_cm-1": 236, "symmetry": "B1u", "allowed_in": "neither Raman nor infrared", "gruneisen_parameter": 1.76, "slope_cm-1_per_GPa": 3.6, "kinetic_energy_and_motion": "Zr 97%"}, {"frequency_cm-1": 245, "symmetry": "A2g", "allowed_in": "neither Raman nor infrared", "gruneisen_parameter": 1.74, "slope_cm-1_per_GPa": 3.7, "kinetic_energy_and_motion": "Zr 87%"}, {"frequency_cm-1": 278, "symmetry": "B1u", "allowed_in": "neither Raman nor infrared", "gruneisen_parameter": 1.55, "slope_cm-1_per_GPa": 3.7, "kinetic_energy_and_motion": "Se 78%, Zr 20%; stretches Zr–Se"}], "bulk_modulus_GPa": 116, "percent_change_of_axes_for_1_percent_of_volume": {"a": 0.3, "c": 0.41}}, "structure": {"cell": {"a": 8.62, "c": 6.056}, "sites": [["Zr", "4d", "1/3", "2/3", 0], ["Zr", "6g", 0.2626, 0, 0.25], ["Sn", "6g", 0.6038, 0, 0.25], ["Se", "2b", 0, 0, 0]], "relaxed_in": "r²SCAN", "starting_structure": "a calculated one from the Materials Project"}, "ground_state": {"method": "r²SCAN", "program": "dft", "energy_above_hull_meV_per_atom": 0, "magnetic_order": "none"}, "notes_on_the_results": {"notes": ["If it's really a metal, free electrons largely hide the infrared lines.", "A separate calculation of its harmonic spectrum, by frozen waves, found no imaginary mode at its own wavevectors."]}, "run_times": {"this_property": ["r²SCAN relaxation in a fixed cell, 5 runs (18 atoms, 288 k-points): from 18 s (2 steps) to 28 s (4 steps) on 16 vCPUs (AMD EPYC), summing to 1.9 min.", "r²SCAN DFPT Γ-point phonons with their ground state, 3 runs (18 atoms, 288 k-points): 32 to 40 min each on 16 vCPUs (AMD EPYC), summing to 1.7 h.", "Together these used 28 vCPU-hours."]}}